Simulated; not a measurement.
{"material": "amorphous Ni₄₂W₃₅B₁₅P₈", "nominal_atomic_percent": {"B": 15.0, "Ni": 42.0, "P": 8.0, "W": 35.0}, "how_its_cells_were_made": "The learned potential PET-MAD-S 1.6 cooled 6 melts of about 100 atoms (starting temperature 4200 to 4400 K) at 120 K/ps, with its pressure corrected to DFT's, to 45% of their starting temperature, and then to 300 K in a few ps. VASP, in r²SCAN at one k-point, without spin, then relaxed each glass's atoms and volume at 0 K. So fast a quench leaves more disorder than a real glass has, and the composition may really crystallise or unmix.", "cell": "Number 1 of 6. One cell's values scatter about the glass's.", "atoms_in_the_cell": {"B": 14, "Ni": 41, "P": 8, "W": 34}, "structure": {"method": "A learned potential's quench, relaxed in r²SCAN by VASP.", "cubic_cell_side_angstrom": 10.515, "positions_angstrom": {"B": [[7.5, 3.49, 2.22], [3.0, 3.76, 3.07], [3.02, 9.48, 2.37], [3.96, 8.49, 6.95], [2.01, 3.96, 8.91], [4.29, 8.36, 10.33], [7.31, 7.6, 9.13], [4.48, 1.4, 4.61], [6.07, 3.78, 5.84], [1.39, 4.18, 3.96], [0.86, 4.07, 0.63], [4.92, 6.97, 6.94], [9.55, 5.62, 7.28], [1.65, 0.48, 7.86]], "Ni": [[9.59, 3.52, 7.57], [2.58, 4.58, 5.51], [10.24, 10.46, 3.52], [2.22, 0.24, 3.67], [4.86, 2.35, 10.43], [6.79, 4.64, 3.99], [7.57, 10.25, 3.32], [7.53, 4.84, 6.8], [8.51, 3.43, 5.03], [1.23, 0.25, 5.85], [0.37, 9.97, 9.26], [4.75, 2.29, 6.5], [0.14, 4.61, 9.35], [10.08, 1.05, 7.41], [5.71, 6.6, 2.92], [2.8, 3.55, 0.52], [6.17, 0.23, 5.68], [1.71, 5.11, 2.15], [5.26, 5.59, 5.6], [3.14, 6.86, 6.06], [4.59, 3.59, 4.45], [5.77, 3.52, 8.4], [3.43, 1.59, 8.45], [3.99, 9.69, 8.75], [6.03, 6.11, 8.25], [0.02, 4.66, 5.7], [8.38, 7.72, 0.33], [2.23, 8.48, 10.0], [8.63, 0.86, 5.18], [3.83, 5.95, 1.26], [8.92, 2.02, 2.93], [8.22, 7.15, 7.35], [6.68, 4.03, 0.19], [4.24, 10.31, 0.73], [8.59, 9.13, 8.74], [4.34, 8.16, 1.83], [10.26, 7.76, 6.29], [2.64, 2.3, 4.74], [3.81, 7.27, 8.59], [2.95, 8.47, 4.15], [1.82, 7.64, 1.95]], "P": [[8.06, 0.02, 7.22], [4.59, 4.62, 10.05], [0.16, 8.44, 0.61], [10.03, 1.28, 1.12], [7.86, 3.17, 9.06], [7.18, 8.07, 3.32], [0.8, 8.95, 4.68], [2.92, 1.38, 0.05]], "W": [[6.56, 2.09, 3.95], [9.17, 3.42, 0.63], [8.58, 6.18, 4.87], [5.0, 10.12, 3.37], [0.83, 2.07, 9.55], [8.08, 8.85, 5.46], [1.44, 10.4, 1.21], [1.68, 2.71, 7.06], [6.16, 8.78, 7.59], [6.71, 1.46, 1.38], [10.29, 6.06, 0.9], [3.5, 5.98, 3.69], [6.36, 9.38, 10.32], [10.35, 7.3, 8.88], [9.81, 4.57, 3.12], [1.14, 2.5, 2.43], [5.34, 8.16, 5.08], [3.66, 10.49, 6.16], [5.22, 4.06, 2.1], [7.8, 5.76, 1.84], [8.31, 5.55, 9.4], [5.91, 6.7, 0.17], [1.02, 6.53, 4.37], [1.39, 5.72, 7.43], [9.57, 7.84, 3.02], [8.69, 9.96, 1.16], [7.39, 2.28, 6.86], [1.77, 8.69, 7.51], [2.18, 5.94, 10.05], [3.9, 1.8, 2.39], [5.93, 0.85, 8.54], [0.12, 2.28, 4.9], [8.66, 1.01, 9.56], [3.8, 4.77, 7.69]]}}, "density": {"method": "The volume that VASP's r²SCAN gave after the learned potential's quench.", "known_error": "Against 31 measured amorphous metals it was 3% high on average, and its root-mean-square error in a change was 9%.", "g_per_cm3": 12.9}, "resistivity": {"method": "Calculated by the Kubo–Greenwood formula, in r²SCAN without spin, by our plane-wave PAW DFT code, at 500 eV on a shifted 3×3×3 mesh. The formula's delta function is broadened to a half-width of 0.1 eV at 1/e of its height. The conductivity is averaged over the axes. The structure is VASP's relaxed one, with no thermal motion, so the temperature enters only by the Fermi function. Spin–orbit coupling, localisation beyond the cell, and a real sample's impurities, voids and surfaces are left out.", "known_error": "It narrowly missed our bar on 93 measured amorphous metals with under 40% of Mn, Fe and Co. It was about 10% low on average, and the root-mean-square error of the logarithm was 26% (32% among films), against 53% for one constant. By a split made afterwards, the 71 that are based on transition metals give 21% against 28%, with 83% of clearly different pairs in the right order, where our bar is 85%. All ten that measure over 300 µΩ cm came out at 0.4 to 0.7 of that. Only one of the 93 held nitrogen, and none was a boride or phosphide of an early transition metal.", "at_300_k_microohm_cm": 166.0, "at_other_broadenings_microohm_cm": {"0.05 eV": 161.0, "0.2 eV": 167.0, "0.4 eV": 162.0}, "notes_on_the_results": {"cautions": ["Among the checked alloys that were calculated at 100 to 200 µΩ cm, one constant did as well as this method (22%), so a small difference from another such alloy may not be real."]}}, "density_of_states": {"method": "Our sums over the same levels, in r²SCAN without spin, by our plane-wave PAW DFT code, each broadened by exp(−x²/s²) with s = 0.15 eV, and counting both spins.", "known_error": "It wasn't checked against measurements. A measured Sommerfeld coefficient is larger than the bare one, by the electrons' coupling to vibrations and spins.", "at_the_fermi_level_per_ev_and_atom": 0.61}, "run_times": ["r²SCAN ground state and Kubo–Greenwood sums in our DFT code (97 atoms): 169 s on 16 vCPUs (AMD EPYC)."]}